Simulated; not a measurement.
{"formula": "MgSn(SO4)2", "space_group": "C2/m", "property": "Seebeck coefficient against doping and temperature", "of": {"carriers": "electrons"}, "method": {"name": "Boltzmann equation at a constant relaxation time, on HSE06's bands with spin–orbit coupling, as our own script fitted them to its levels and r²SCAN's", "program": "The DFT code and BoltzTraP2 26.3.1", "known_error": "In our only tests with gaps over 1 eV in r²SCAN, on three oxides and TiCoSb, whose gaps reach 2.2 eV, it fell short of all 14 measured coefficients, typically by a third."}, "notes": ["BoltzTraP2 interpolated the bands from 220 k-points that symmetry leaves distinct, and misses further points near the edges by about 1 meV.", "Each mass is that of one parabolic band with as many electrons and the same conductivity or Seebeck coefficient.", "The values without an axis are for grains of all orientations side by side. In so low a symmetry the axes are the conductivity's principal ones, which are found anew at each doping and temperature.", "While one sign of carrier conducts, the coefficient depends on how the relaxation time changes with energy, and not on its length. The second set of values has scattering in proportion to the density of states, which in doped crystals missed measurements by more, nearly always falling short, and sometimes had the wrong sign.", "The highest power factor is sought among the dopings of 10¹⁷ to 10²¹ per cm³ that give the coefficient the carriers' own sign, and leave the Fermi level within 0.5 eV of the gap.", "Doping only moves the Fermi level in the static crystal's bands, which is crude at 10²¹ per cm³. Phonon drag and polarons are left out, and whether the crystal can be so doped or so heated isn't calculated.", "The remaining notes are on the crystal's structure and ground state.", "The gap in r²SCAN is typically 20 to 30% too narrow, by our tests."], "values": {"net_doping_per_cm3": [1e+18, 1e+19, 1e+20, 1e+21], "seebeck_coefficient_microvolt_per_K": {"300 K": [-618, -421, -231, -84], "600 K": [-714, -516, -320, -138], "900 K": [-756, -558, -360, -165]}, "seebeck_coefficient_with_scattering_by_density_of_states_microvolt_per_K": {"300 K": [-551, -354, -167, -28], "600 K": [-645, -447, -251, -73], "900 K": [-698, -500, -302, -111]}, "seebeck_coefficient_by_axis_microvolt_per_K": {"best conducting": {"300 K": [-629, -431, -242, -98], "600 K": [-730, -532, -335, -152], "900 K": [-769, -570, -372, -176]}, "second": {"300 K": [-616, -419, -228, -75], "600 K": [-703, -504, -308, -120], "900 K": [-741, -542, -344, -147]}, "third": {"300 K": [-600, -403, -210, -59], "600 K": [-692, -494, -298, -123], "900 K": [-744, -546, -348, -159]}}, "conductivity_over_relaxation_time_1e18_per_ohm_m_s": {"300 K": [0.017, 0.17, 1.6, 13], "600 K": [0.012, 0.12, 1.2, 9.9], "900 K": [0.0087, 0.087, 0.86, 7.3]}, "conductivity_over_relaxation_time_by_axis_1e18_per_ohm_m_s": {"best conducting": {"300 K": [0.023, 0.23, 2.2, 20], "600 K": [0.019, 0.19, 1.8, 16], "900 K": [0.014, 0.14, 1.4, 12]}, "second": {"300 K": [0.017, 0.17, 1.7, 13], "600 K": [0.012, 0.12, 1.1, 8.9], "900 K": [0.0078, 0.078, 0.76, 6.2]}, "third": {"300 K": [0.011, 0.11, 1.0, 6.1], "600 K": [0.0067, 0.066, 0.64, 4.6], "900 K": [0.0043, 0.043, 0.42, 3.4]}}, "fermi_level_above_the_conduction_band_bottom_eV": {"300 K": [-0.12, -0.06, 0.0, 0.11], "600 K": [-0.31, -0.19, -0.07, 0.08], "900 K": [-0.53, -0.35, -0.17, 0.03]}, "conductivity_mass_in_electron_masses": {"300 K": [1.7, 1.7, 1.7, 2.2], "600 K": [2.3, 2.3, 2.3, 2.9], "900 K": [3.2, 3.2, 3.3, 3.9]}, "seebeck_mass_in_electron_masses": {"300 K": [2.6, 2.6, 2.7, 3.0], "600 K": [2.8, 2.8, 2.8, 2.7], "900 K": [2.6, 2.5, 2.5, 2.4]}, "highest_power_factor_over_relaxation_time_1e10_W_per_m_K2_s": {"300 K": 11, "600 K": 20, "900 K": 21}, "doping_at_that_power_factor_per_cm3": {"300 K": 4e+20, "600 K": 6e+20, "900 K": 7e+20}, "seebeck_coefficient_at_that_power_factor_microvolt_per_K": {"300 K": -138, "600 K": -175, "900 K": -191}, "gap_of_these_bands_eV": 5.33}, "structure": {"cell": {"a": 8.174, "b": 5.226, "c": 7.344, "beta": 92.96}, "sites": [["Mg", "2a", 0, 0, 0], ["Sn", "2c", 0, 0, 0.5], ["S", "4i", 0.3643, 0, 0.223], ["O", "4i", 0.2382, 0, 0.0764], ["O", "4i", 0.2991, 0, 0.4071], ["O", "8j", 0.0307, 0.2678, 0.7925]], "relaxed_in": "r²SCAN", "starting_structure": "a calculated one from the Alexandria database"}, "ground_state": {"method": "r²SCAN", "program": "dft", "energy_above_hull_meV_per_atom": 51, "magnetic_order": "none"}, "notes_on_the_results": {"notes": ["The bands are r²SCAN's, corrected by a fit to HSE06's own levels at 59 k-points. Near the edges the fit misses a point that is left out of it by about 1 meV, on average.", "The bands have a gap of 5.33 eV, against a gap of 4.48 eV in r²SCAN with spin–orbit coupling.", "Within 0.3 eV of their bottom, the conduction bands have minima at the zone-boundary point k = (0.5, 0.5, 0) (2 valleys) and at the zone-boundary point k = (0, 0, 0.5) (one valley, 0.15 eV higher). Here k is in the reciprocal axes of the conventional cell. Valleys with a barrier of under 15 meV between them count as one."]}, "run_times": {"this_property": ["r²SCAN+SOC single point with band energies, 4 runs (12 atoms, 63 k-points): from 4 s (bands at 11 k-points) to 30 s (bands at 167 k-points) on 16 vCPUs, summing to 64 s.", "Gaussian-process model of a hybrid's correction to the bands, 3 runs: 1 to 2 s each on 4 vCPUs (AMD EPYC), summing to 4 s.", "HSE06+SOC single point with band energies, 2 runs (12 atoms, 24 k-points, light settings): 91 s (bands at 20 k-points) and 2.7 min (bands at 28 k-points) on 16 vCPUs (Intel Xeon).", "BoltzTraP2, band interpolation and Boltzmann transport (12 atoms, 6 bands, 220 irreducible k-points): 5 s on 4 vCPUs (AMD EPYC).", "BoltzTraP2, band interpolation and search for valleys (12 atoms, 6 bands, 220 irreducible k-points): 2 s on 4 vCPUs (AMD EPYC).", "Together these used 86 vCPU-minutes."]}}